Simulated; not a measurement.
{"subject": "A step of wet etching: the Si–N bond of Si(OH)₂–NH in the ring Si(OH)₂NH(SiH₂NH)₂, attacked in water by H₃O⁺ (hydrolysis), with 3 further water molecules", "context": "The cluster is a free molecule that stands for one site of silicon nitride, with no lattice to hold it. The etchant is met in acid baths. Clusters and etchants are crossed systematically, so this needn't be a workable etch, and one step's rate isn't a film's etch rate.", "cluster_smiles": "O[Si:1]1(O)N[SiH2]N[SiH2][NH:2]1", "etchant_smiles": "[OH3+:3]", "numbered_atoms": "1 is the centre, 2 leaves it, and 3 or an atom like it attacks. Protons on N, O, S and halogens are free to move, so the names are of the starting forms.", "total_charge": 1, "method": {"search": "A learned potential (OrbMol-v2), with a correction for the solvent that we fitted to DFT, searched at random for the complexes, intermediates and saddles, with protons passing directly or by way of the other molecules. It kept only paths on which the named etchant breaks the named bond, though a water may bind the centre too, and which leave the cluster's other bonds whole. So an attack by another of the molecules, on another bond or on a capping group may be faster. Most of that search ran on a quicker network that we taught to copy the potential, which then refined the lowest. All structures are closed shells, so no path by way of radicals, or of the solid's own electrons and holes, was searched.", "structures_and_vibrations": "B3LYP-D4 in PySCF, in a C-PCM continuum of water with SMD's radii (but at least 2 Å for metals), then converged the lowest candidates, followed each saddle downhill to both its ends by relaxations in short steps, and gave the vibrations, by differences of its forces. Its basis is def2-SVP on H to F, and def2-TZVP on heavier atoms without the main groups' f functions, with diffuse functions on N, chalcogens and halogens. Every structure, vibration and energy here is from DFT or beyond. ", "energies": "Final energies are single points by PySCF, in the def2-TZVPD basis with density fitting, in SMD's continuum of water at 25 °C, with SMD18's radii for Br and I and at least 2 Å for each metal. Elements past Kr have def2's scalar-relativistic core potentials, and there is no other relativity, no spin–orbit coupling and no counterpoise correction. The second continuum is C-PCM, with 1.2 times the van der Waals radii (1.32 Å for H, and at least 2.4 Å for metals) and no surface tensions. The values in a vacuum are on the same structures. There most ions with two or more negative charges don't bind their last electrons, which only the basis holds in. CCSD(T) is a composite estimate of its basis limit in a vacuum, with ωB97M-V's solvation energy added: Hartree–Fock in quadruple zeta, MP2's correlation extrapolated from triple and quadruple zeta (both by PySCF), and Psi4's DLPNO-CCSD(T) less its local MP2 in triple zeta, with its normal cut-offs, but for a tight one on pairs and looser ones on triples. The bases are jun-cc-pV(n+d)Z for H, B to F and Al to Cl, cc-pwCVnZ for the d block, and aug-cc-pwCVnZ less its highest diffuse shell for the heavier p block, with core potentials from Cu on. The d block's outer cores and the heavier p block's d shells are correlated, and other cores are frozen. On 14 small reactions of ours, the local approximation was 0.014 eV (0.6% of their mean size) from canonical CCSD(T) on average, and at most 0.04 eV (3%), and bound every complex a little too weakly.", "charges_and_bond_orders": "Charges, Wiberg's bond orders (both in intrinsic atomic orbitals) and frontier levels are ωB97M-V's in SMD. Atoms are numbered by their lines in that point's own structure, and angles are in degrees.", "free_energies": "A free energy adds to each method's energy the zero-point and thermal terms of a rigid rotor and harmonic oscillator, with Grimme's free-rotor entropy for soft modes, at 1 mol/L. Each state is the lowest arrangement that was found for it, with no symmetry number or entropy of conformers, so values are for one bond. Changes of conformer and of hydrogen bonds, the moves of protons away from an intermediate's centre or within the reactants' and products' complexes, and a metal's uptake of water are all taken to be fast.", "barriers_and_rates": "The barrier is the largest rise in free energy along the path, from the separate reactants, their complex, or any intermediate that is reached before that rise's top. B3LYP-D4, with estimated thermal terms, judges which minima off the path are so reached. But where such a minimum seemed deep enough to raise the barrier, and its way in lay within about 30 kJ/mol of that top, ωB97M-V at 25 °C settles it for all methods. Every method's barrier is along the path that is lowest by ωB97M-V, which needn't be its own lowest. Rates are Eyring's, with no tunnelling or recrossing. The continuum is that of pure water at 25 °C at every temperature, which is a rough stand-in for a hot or concentrated bath, and its own entropy is counted in the energy. Bringing molecules together costs a gas's entropy here, so a barrier from the separate reactants probably grows too fast with temperature, by roughly 15 kJ/mol in 100 K, and these rates give no reliable activation energy."}, "known_errors": "These calculations missed their check against measurements, in every method. On 31 measured rates of molecules in water, ωB97M-V's barriers are 13 kJ/mol (17%) off on average, which is over a hundredfold in rate. It orders 49 of 53 clearly different pairs of molecules' rates rightly, but its differences are about as far off as the measured ones are large. Against 19 etch rates of Si, Ge and their compounds, each taken as one site's barrier, it's 27 kJ/mol (30%) off, and orders only 16 of 21 clear pairs rightly, so it doesn't predict selectivities. Its 22 activation energies are 30 kJ/mol (51%) too low on average. No molecule tested an oxidation, fluoride's attack on Si, or any bond of Si or Ge but Si–O, and nothing tested HfO₂, ZrO₂, a low-k film or any III–V compound but AlN. For Si–N bonds, ωB97M-V's barriers are 38 kJ/mol (40%) too low on average against six etch rates of silicon nitride, and they wrongly make it faster than silica in dilute HF. Water's own path also runs in such a bath, so a barrier above water's doesn't mean that this etchant slows the step. In our own tests, three new searches in place of the one, with an earlier and less thorough way of following them up, moved 102 barriers by 4 kJ/mol (6%) on average, 13 of them by over 10, and by at most 26. Converging and vibrating the structures again in a triple-zeta basis on every atom moved 21 smaller cases' barriers by 1.2 kJ/mol (1.4%) on average, and by at most 4. The forces leave out the grid's response. Adding it, on a finer grid, moved 34 structures' free energies by 0.3 kJ/mol on average (0.4% of a typical barrier), and by at most 3.", "separate_reactants": {"about": "The zero of every level is the cluster alone at 1 mol/L, and the etchant together with its waters at 1 mol/L, each in the continuum.", "cluster": {"centre": "Si2", "centre's_charge": 1.85, "centre's_neighbours": [{"atoms": "Si2–N8", "group": "NH(Si), which leaves", "length_ang": 1.714, "bond_order": 0.77, "charge": -1.21, "hydrogen_bonds_accepted": 0}, {"atoms": "Si2–O1", "group": "OH", "length_ang": 1.651, "bond_order": 0.73, "charge": -0.91, "hydrogen_bonds_accepted": 0, "angle_from_the_leaving_atom": 110}, {"atoms": "Si2–O3", "group": "OH", "length_ang": 1.653, "bond_order": 0.73, "charge": -0.91, "hydrogen_bonds_accepted": 0, "angle_from_the_leaving_atom": 116}, {"atoms": "Si2–N4", "group": "NH(Si)", "length_ang": 1.709, "bond_order": 0.78, "charge": -1.21, "hydrogen_bonds_accepted": 0, "angle_from_the_leaving_atom": 106}], "highest_filled_eV": -9.532, "lowest_empty_eV": 0.694}, "etchant_with_its_waters": {"molecules": "H₃O⁺ + 3 H₂O", "highest_filled_eV": -12.24, "imaginary_modes_counted_as_real_per_cm": ["30i"]}}, "mechanism": "associative: the centre takes a new group, and the bond breaks afterwards", "lowest_path_found": [{"point": "the reactants' complex", "molecules": "Si₃H₁₀N₃O₂⁺ + 4 H₂O", "free_energy_at_25_C_kJ_per_mol": {"ωB97M-V": 16.6, "PBE0-D3(BJ)": 13.3, "r²SCAN-D4": 15.7, "LC-ωPBE-D3(BJ)": 19.0, "ωB97M-V in C-PCM": 8.4}, "energy_without_thermal_terms_by_ωB97M-V_kJ_per_mol": -59.7, "centre": "Si2", "centre's_charge": 1.87, "centre's_neighbours": [{"atoms": "Si2–N8", "group": "NH₂(Si), which leaves", "length_ang": 1.838, "bond_order": 0.55, "charge": -0.99, "hydrogen_bonds_accepted": 0}, {"atoms": "Si2–O1", "group": "OH", "length_ang": 1.621, "bond_order": 0.81, "charge": -0.92, "hydrogen_bonds_accepted": 0, "angle_from_the_leaving_atom": 107}, {"atoms": "Si2–O3", "group": "OH", "length_ang": 1.624, "bond_order": 0.8, "charge": -0.92, "hydrogen_bonds_accepted": 0, "angle_from_the_leaving_atom": 105}, {"atoms": "Si2–N4", "group": "NH(Si)", "length_ang": 1.696, "bond_order": 0.82, "charge": -1.2, "hydrogen_bonds_accepted": 0, "angle_from_the_leaving_atom": 107}]}, {"point": "saddle 1", "what": "Between the two ends of its descents, Si2–O11 forms.", "unstable_mode_per_cm": "97i", "that_mode_mostly_changes": ["Si2–O11"], "free_energy_at_25_C_kJ_per_mol": {"ωB97M-V": 31.8, "PBE0-D3(BJ)": 37.3, "r²SCAN-D4": 34.9, "LC-ωPBE-D3(BJ)": 36.9, "ωB97M-V in C-PCM": 24.8}, "energy_without_thermal_terms_by_ωB97M-V_kJ_per_mol": -45.8, "centre": "Si2", "centre's_charge": 1.84, "centre's_neighbours": [{"atoms": "Si2–N8", "group": "NH₂(Si), which leaves", "length_ang": 1.887, "bond_order": 0.51, "charge": -0.95, "hydrogen_bonds_accepted": 0}, {"atoms": "Si2–O1", "group": "OH", "length_ang": 1.636, "bond_order": 0.78, "charge": -0.9, "hydrogen_bonds_accepted": 0, "angle_from_the_leaving_atom": 95}, {"atoms": "Si2–O3", "group": "OH", "length_ang": 1.621, "bond_order": 0.81, "charge": -0.92, "hydrogen_bonds_accepted": 0, "angle_from_the_leaving_atom": 95}, {"atoms": "Si2–N4", "group": "NH(Si)", "length_ang": 1.71, "bond_order": 0.77, "charge": -1.21, "hydrogen_bonds_accepted": 0, "angle_from_the_leaving_atom": 102}, {"atoms": "Si2–O11", "group": "OH₂", "length_ang": 2.456, "bond_order": 0.17, "charge": -0.77, "hydrogen_bonds_accepted": 0, "angle_from_the_leaving_atom": 173}]}, {"point": "intermediate 1", "what": "an adduct", "molecules": "Si₃H₁₂N₃O₃⁺ + 3 H₂O", "free_energy_at_25_C_kJ_per_mol": {"ωB97M-V": 21.5, "PBE0-D3(BJ)": 25.6, "r²SCAN-D4": 22.0, "LC-ωPBE-D3(BJ)": 24.4, "ωB97M-V in C-PCM": 18.0}, "energy_without_thermal_terms_by_ωB97M-V_kJ_per_mol": -61.8, "centre": "Si2", "centre's_charge": 1.81, "centre's_neighbours": [{"atoms": "Si2–N8", "group": "NH₂(Si), which leaves", "length_ang": 1.966, "bond_order": 0.44, "charge": -0.94, "hydrogen_bonds_accepted": 0}, {"atoms": "Si2–O1", "group": "OH", "length_ang": 1.651, "bond_order": 0.76, "charge": -0.92, "hydrogen_bonds_accepted": 0, "angle_from_the_leaving_atom": 88}, {"atoms": "Si2–O3", "group": "OH", "length_ang": 1.662, "bond_order": 0.72, "charge": -0.91, "hydrogen_bonds_accepted": 0, "angle_from_the_leaving_atom": 87}, {"atoms": "Si2–N4", "group": "NH(Si)", "length_ang": 1.729, "bond_order": 0.75, "charge": -1.2, "hydrogen_bonds_accepted": 0, "angle_from_the_leaving_atom": 95}, {"atoms": "Si2–O10", "group": "OH₂", "length_ang": 1.927, "bond_order": 0.4, "charge": -0.71, "hydrogen_bonds_accepted": 0, "angle_from_the_leaving_atom": 176}]}, {"point": "saddle 2", "what": "Between the two ends of its descents, H22 moves from O9 to O10 and H30 moves from O12 to O9.", "unstable_mode_per_cm": "523i", "that_mode_mostly_changes": ["O9–H22", "O10–H22"], "free_energy_at_25_C_kJ_per_mol": {"ωB97M-V": 37.1, "PBE0-D3(BJ)": 30.9, "r²SCAN-D4": 25.9, "LC-ωPBE-D3(BJ)": 32.0, "ωB97M-V in C-PCM": 38.8}, "energy_without_thermal_terms_by_ωB97M-V_kJ_per_mol": -41.2, "note": "By ωB97M-V, with the thermal terms, it lies under a neighbouring minimum, and so is no barrier from that side.", "centre": "Si2", "centre's_charge": 1.81, "centre's_neighbours": [{"atoms": "Si2–N8", "group": "NH₂(Si), which leaves", "length_ang": 2.037, "bond_order": 0.39, "charge": -0.94, "hydrogen_bonds_accepted": 0}, {"atoms": "Si2–O1", "group": "OH", "length_ang": 1.689, "bond_order": 0.66, "charge": -0.88, "hydrogen_bonds_accepted": 1, "angle_from_the_leaving_atom": 84}, {"atoms": "Si2–O3", "group": "OH", "length_ang": 1.675, "bond_order": 0.71, "charge": -0.91, "hydrogen_bonds_accepted": 0, "angle_from_the_leaving_atom": 84}, {"atoms": "Si2–N4", "group": "NH(Si)", "length_ang": 1.738, "bond_order": 0.75, "charge": -1.19, "hydrogen_bonds_accepted": 0, "angle_from_the_leaving_atom": 92}, {"atoms": "Si2–O12", "group": "OH", "length_ang": 1.766, "bond_order": 0.57, "charge": -0.87, "hydrogen_bonds_accepted": 1, "angle_from_the_leaving_atom": 173}], "other_changing_bonds": [{"atoms": "O9–H22", "length_ang": 1.231, "bond_order": 0.4}, {"atoms": "O9–H30", "length_ang": 1.022, "bond_order": 0.66}, {"atoms": "O10–H22", "length_ang": 1.187, "bond_order": 0.44}, {"atoms": "O12–H30", "length_ang": 1.561, "bond_order": 0.17}]}, {"point": "intermediate 2", "what": "an adduct", "molecules": "Si₃H₁₁N₃O₃ + H₃O⁺ + 2 H₂O", "free_energy_at_25_C_kJ_per_mol": {"ωB97M-V": 44.9, "PBE0-D3(BJ)": 40.0, "r²SCAN-D4": 36.2, "LC-ωPBE-D3(BJ)": 43.2, "ωB97M-V in C-PCM": 44.4}, "energy_without_thermal_terms_by_ωB97M-V_kJ_per_mol": -43.3, "centre": "Si2", "centre's_charge": 1.82, "centre's_neighbours": [{"atoms": "Si2–N8", "group": "NH₂(Si), which leaves", "length_ang": 2.161, "bond_order": 0.32, "charge": -0.96, "hydrogen_bonds_accepted": 0}, {"atoms": "Si2–O1", "group": "OH", "length_ang": 1.694, "bond_order": 0.64, "charge": -0.86, "hydrogen_bonds_accepted": 1, "angle_from_the_leaving_atom": 86}, {"atoms": "Si2–O3", "group": "OH", "length_ang": 1.668, "bond_order": 0.73, "charge": -0.91, "hydrogen_bonds_accepted": 0, "angle_from_the_leaving_atom": 81}, {"atoms": "Si2–N4", "group": "NH(Si)", "length_ang": 1.725, "bond_order": 0.77, "charge": -1.19, "hydrogen_bonds_accepted": 0, "angle_from_the_leaving_atom": 88}, {"atoms": "Si2–O12", "group": "OH", "length_ang": 1.729, "bond_order": 0.61, "charge": -0.89, "hydrogen_bonds_accepted": 1, "angle_from_the_leaving_atom": 179}]}, {"point": "saddle 3", "what": "Between the two ends of its descents, Si2–N8 breaks.", "unstable_mode_per_cm": "109i", "that_mode_mostly_changes": ["Si2–N8"], "free_energy_at_25_C_kJ_per_mol": {"ωB97M-V": 44.8, "PBE0-D3(BJ)": 40.9, "r²SCAN-D4": 37.0, "LC-ωPBE-D3(BJ)": 44.5, "ωB97M-V in C-PCM": 44.3}, "energy_without_thermal_terms_by_ωB97M-V_kJ_per_mol": -42.8, "note": "By ωB97M-V, with the thermal terms, it lies under a neighbouring minimum, and so is no barrier from that side.", "centre": "Si2", "centre's_charge": 1.83, "centre's_neighbours": [{"atoms": "Si2–N8", "group": "NH₂(Si), which leaves", "length_ang": 2.326, "bond_order": 0.25, "charge": -0.97, "hydrogen_bonds_accepted": 0}, {"atoms": "Si2–O1", "group": "OH", "length_ang": 1.684, "bond_order": 0.66, "charge": -0.86, "hydrogen_bonds_accepted": 1, "angle_from_the_leaving_atom": 84}, {"atoms": "Si2–O3", "group": "OH", "length_ang": 1.659, "bond_order": 0.74, "charge": -0.91, "hydrogen_bonds_accepted": 0, "angle_from_the_leaving_atom": 79}, {"atoms": "Si2–N4", "group": "NH(Si)", "length_ang": 1.717, "bond_order": 0.78, "charge": -1.19, "hydrogen_bonds_accepted": 0, "angle_from_the_leaving_atom": 86}, {"atoms": "Si2–O12", "group": "OH", "length_ang": 1.709, "bond_order": 0.64, "charge": -0.89, "hydrogen_bonds_accepted": 1, "angle_from_the_leaving_atom": 179}]}, {"point": "the products' complex", "molecules": "Si₃H₁₂N₃O₃⁺ + 3 H₂O", "free_energy_at_25_C_kJ_per_mol": {"ωB97M-V": -47.7, "PBE0-D3(BJ)": -48.7, "r²SCAN-D4": -50.6, "LC-ωPBE-D3(BJ)": -44.9, "ωB97M-V in C-PCM": -55.2}, "energy_without_thermal_terms_by_ωB97M-V_kJ_per_mol": -124.8, "centre": "Si2", "centre's_charge": 1.9, "centre's_neighbours": [{"atoms": "Si2–N8", "group": "NH₃(Si), which leaves", "length_ang": 4.489, "bond_order": 0, "charge": -0.81, "hydrogen_bonds_accepted": 0}, {"atoms": "Si2–O1", "group": "OH", "length_ang": 1.645, "bond_order": 0.75, "charge": -0.91, "hydrogen_bonds_accepted": 0}, {"atoms": "Si2–O3", "group": "OH", "length_ang": 1.647, "bond_order": 0.72, "charge": -0.9, "hydrogen_bonds_accepted": 1}, {"atoms": "Si2–N4", "group": "NH(Si)", "length_ang": 1.709, "bond_order": 0.77, "charge": -1.21, "hydrogen_bonds_accepted": 0}, {"atoms": "Si2–O12", "group": "OH", "length_ang": 1.637, "bond_order": 0.76, "charge": -0.94, "hydrogen_bonds_accepted": 0}]}], "barrier": {"at_25_C_kJ_per_mol": {"ωB97M-V": 44.9, "PBE0-D3(BJ)": 40.9, "r²SCAN-D4": 37.0, "LC-ωPBE-D3(BJ)": 44.5, "ωB97M-V in C-PCM": 44.4}, "range_over_the_methods_kJ_per_mol": 7.9, "that_range_as_percent_of_ωB97M-V's_barrier": 18, "by_ωB97M-V_it_runs": "from the separate reactants to intermediate 2", "its_parts_by_ωB97M-V_kJ_per_mol": {"energy_in_a_vacuum": -104.1, "the_continuum": 60.8, "zero_point_energy": 23.8, "thermal_enthalpy": -8.5, "minus_T_times_entropy": 73.0}, "the_same_rise_by_the_structures'_B3LYP-D4_kJ_per_mol": 52.3}, "rates": [{"celsius": 25, "barrier_by_ωB97M-V_kJ_per_mol": 44.9, "log10_of_the_rate_per_second_with_1_mol_per_L_of_etchant": {"ωB97M-V": 4.9, "PBE0-D3(BJ)": 5.6, "r²SCAN-D4": 6.3, "LC-ωPBE-D3(BJ)": 5.0, "ωB97M-V in C-PCM": 5.0}, "log10_of_the_dilute_rate_constant_from_the_separate_reactants_by_ωB97M-V_L_per_mol_s": 4.9}, {"celsius": 80, "barrier_by_ωB97M-V_kJ_per_mol": 58.0, "log10_of_the_rate_per_second_with_1_mol_per_L_of_etchant": {"ωB97M-V": 4.3, "PBE0-D3(BJ)": 4.9, "r²SCAN-D4": 5.4, "LC-ωPBE-D3(BJ)": 4.3, "ωB97M-V in C-PCM": 4.4}}, {"celsius": 160, "barrier_by_ωB97M-V_kJ_per_mol": 77.2, "log10_of_the_rate_per_second_with_1_mol_per_L_of_etchant": {"ωB97M-V": 3.7, "PBE0-D3(BJ)": 4.1, "r²SCAN-D4": 4.6, "LC-ωPBE-D3(BJ)": 3.7, "ωB97M-V in C-PCM": 3.7}}], "another_path": {"mechanism": "associative: the centre takes a new group, and the bond breaks afterwards", "points": ["the reactants' complex", "saddle 1", "intermediate 1", "saddle 2", "intermediate 2", {"point": "saddle 4", "what": "Between the two ends of its descents, H26 moves from O11 to N4.", "unstable_mode_per_cm": "877i", "that_mode_mostly_changes": ["N4–H26", "O11–H26"], "free_energy_at_25_C_kJ_per_mol": {"ωB97M-V": 45.0, "PBE0-D3(BJ)": 37.3, "r²SCAN-D4": 33.7, "LC-ωPBE-D3(BJ)": 39.4, "ωB97M-V in C-PCM": 50.2}, "energy_without_thermal_terms_by_ωB97M-V_kJ_per_mol": -39.3, "centre": "Si2", "centre's_charge": 1.83, "centre's_neighbours": [{"atoms": "Si2–N8", "group": "NH₂(Si), which leaves", "length_ang": 2.079, "bond_order": 0.36, "charge": -0.94, "hydrogen_bonds_accepted": 0}, {"atoms": "Si2–O1", "group": "OH", "length_ang": 1.71, "bond_order": 0.66, "charge": -0.94, "hydrogen_bonds_accepted": 0, "angle_from_the_leaving_atom": 175}, {"atoms": "Si2–O3", "group": "OH", "length_ang": 1.666, "bond_order": 0.72, "charge": -0.9, "hydrogen_bonds_accepted": 0, "angle_from_the_leaving_atom": 83}, {"atoms": "Si2–N4", "group": "NH(Si)", "length_ang": 1.808, "bond_order": 0.61, "charge": -1.09, "hydrogen_bonds_accepted": 1, "angle_from_the_leaving_atom": 87}, {"atoms": "Si2–O12", "group": "OH", "length_ang": 1.674, "bond_order": 0.71, "charge": -0.87, "hydrogen_bonds_accepted": 1, "angle_from_the_leaving_atom": 82}], "other_changing_bonds": [{"atoms": "N4–H26", "length_ang": 1.351, "bond_order": 0.38}, {"atoms": "O11–H26", "length_ang": 1.181, "bond_order": 0.46}]}, {"point": "intermediate 3", "what": "an adduct", "molecules": "Si₃H₁₂N₃O₃⁺ + 3 H₂O", "free_energy_at_25_C_kJ_per_mol": {"ωB97M-V": 19.8, "PBE0-D3(BJ)": 22.7, "r²SCAN-D4": 20.5, "LC-ωPBE-D3(BJ)": 19.3, "ωB97M-V in C-PCM": 16.2}, "energy_without_thermal_terms_by_ωB97M-V_kJ_per_mol": -66.0, "centre": "Si2", "centre's_charge": 1.84, "centre's_neighbours": [{"atoms": "Si2–N8", "group": "NH₂(Si), which leaves", "length_ang": 2.057, "bond_order": 0.38, "charge": -0.94, "hydrogen_bonds_accepted": 0}, {"atoms": "Si2–O1", "group": "OH", "length_ang": 1.661, "bond_order": 0.75, "charge": -0.88, "hydrogen_bonds_accepted": 1, "angle_from_the_leaving_atom": 84}, {"atoms": "Si2–O3", "group": "OH", "length_ang": 1.662, "bond_order": 0.72, "charge": -0.89, "hydrogen_bonds_accepted": 0, "angle_from_the_leaving_atom": 82}, {"atoms": "Si2–N4", "group": "NH₂(Si)", "length_ang": 1.862, "bond_order": 0.52, "charge": -0.97, "hydrogen_bonds_accepted": 0, "angle_from_the_leaving_atom": 87}, {"atoms": "Si2–O11", "group": "OH", "length_ang": 1.697, "bond_order": 0.68, "charge": -0.95, "hydrogen_bonds_accepted": 0, "angle_from_the_leaving_atom": 177}]}, {"point": "saddle 5", "what": "Between the two ends of its descents, Si2–N8 breaks.", "unstable_mode_per_cm": "140i", "that_mode_mostly_changes": ["Si2–N8"], "free_energy_at_25_C_kJ_per_mol": {"ωB97M-V": 21.9, "PBE0-D3(BJ)": 25.7, "r²SCAN-D4": 22.4, "LC-ωPBE-D3(BJ)": 24.0, "ωB97M-V in C-PCM": 18.7}, "energy_without_thermal_terms_by_ωB97M-V_kJ_per_mol": -57.6, "centre": "Si2", "centre's_charge": 1.87, "centre's_neighbours": [{"atoms": "Si2–N8", "group": "NH₂(Si), which leaves", "length_ang": 2.383, "bond_order": 0.22, "charge": -0.97, "hydrogen_bonds_accepted": 0}, {"atoms": "Si2–O1", "group": "OH", "length_ang": 1.672, "bond_order": 0.7, "charge": -0.93, "hydrogen_bonds_accepted": 0, "angle_from_the_leaving_atom": 174}, {"atoms": "Si2–O3", "group": "OH", "length_ang": 1.647, "bond_order": 0.74, "charge": -0.89, "hydrogen_bonds_accepted": 0, "angle_from_the_leaving_atom": 77}, {"atoms": "Si2–N4", "group": "NH₂(Si)", "length_ang": 1.842, "bond_order": 0.54, "charge": -0.97, "hydrogen_bonds_accepted": 0, "angle_from_the_leaving_atom": 82}, {"atoms": "Si2–O11", "group": "OH", "length_ang": 1.621, "bond_order": 0.82, "charge": -0.91, "hydrogen_bonds_accepted": 0, "angle_from_the_leaving_atom": 84}], "other_imaginary_modes_counted_as_real_per_cm": ["59i"]}, "the products' complex"], "barrier_at_25_C_kJ_per_mol": {"ωB97M-V": 45.0, "PBE0-D3(BJ)": 40.0, "r²SCAN-D4": 36.2, "LC-ωPBE-D3(BJ)": 43.2, "ωB97M-V in C-PCM": 50.2}}, "a_third_path": {"mechanism": "associative: the centre takes a new group, and the bond breaks afterwards", "points": ["the reactants' complex", "saddle 1", "intermediate 1", {"point": "saddle 6", "what": "Between the two ends of its descents, Si2–N8 breaks and H22 moves from O9 to O12.", "unstable_mode_per_cm": "173i", "that_mode_mostly_changes": ["Si2–N8"], "free_energy_at_25_C_kJ_per_mol": {"ωB97M-V": 47.1, "PBE0-D3(BJ)": 45.9, "r²SCAN-D4": 41.1, "LC-ωPBE-D3(BJ)": 49.5, "ωB97M-V in C-PCM": 42.0}, "energy_without_thermal_terms_by_ωB97M-V_kJ_per_mol": -30.1, "centre": "Si2", "centre's_charge": 1.86, "centre's_neighbours": [{"atoms": "Si2–N8", "group": "NH₂(Si), which leaves", "length_ang": 2.504, "bond_order": 0.19, "charge": -0.99, "hydrogen_bonds_accepted": 0}, {"atoms": "Si2–O1", "group": "OH", "length_ang": 1.635, "bond_order": 0.77, "charge": -0.89, "hydrogen_bonds_accepted": 0, "angle_from_the_leaving_atom": 84}, {"atoms": "Si2–O3", "group": "OH", "length_ang": 1.63, "bond_order": 0.77, "charge": -0.93, "hydrogen_bonds_accepted": 0, "angle_from_the_leaving_atom": 81}, {"atoms": "Si2–N4", "group": "NH(Si)", "length_ang": 1.704, "bond_order": 0.8, "charge": -1.2, "hydrogen_bonds_accepted": 0, "angle_from_the_leaving_atom": 87}, {"atoms": "Si2–O9", "group": "OH₂", "length_ang": 1.791, "bond_order": 0.49, "charge": -0.72, "hydrogen_bonds_accepted": 0, "angle_from_the_leaving_atom": 177}], "other_changing_bonds": [{"atoms": "O9–H22", "length_ang": 1.089, "bond_order": 0.55}, {"atoms": "O12–H22", "length_ang": 1.373, "bond_order": 0.28}]}, "the products' complex"], "barrier_at_25_C_kJ_per_mol": {"ωB97M-V": 47.1, "PBE0-D3(BJ)": 45.9, "r²SCAN-D4": 41.1, "LC-ωPBE-D3(BJ)": 49.5, "ωB97M-V in C-PCM": 42.0}}, "net_reaction": {"about": "That bond's reaction with the neutral reagent, between separate molecules in the continuum with no explicit water, each at 1 mol/L but for water, which is pure. Against eight measured equilibria, ωB97M-V's net reactions are 28 kJ/mol (109%) too favourable for the four in which HF replaces a borate's OH, and 6 (47%) off on average for the rest.", "smiles": "O + O[Si]1(O)N[SiH2]N[SiH2]N1 >> N[SiH2]N[SiH2]N[Si](O)(O)O", "free_energy_at_25_C_kJ_per_mol": {"ωB97M-V": -29.1, "PBE0-D3(BJ)": -30.7, "r²SCAN-D4": -36.7, "LC-ωPBE-D3(BJ)": -25.5, "CCSD(T)": -25.2, "ωB97M-V in C-PCM": -32.7}, "energy_without_thermal_terms_by_ωB97M-V_kJ_per_mol": -65.5}, "other_saddles_or_held_points": {"about": "These are the structures' own B3LYP-D4 energies, with no thermal terms, above the reactants' complex. None is on the paths above.", "list": [{"between": ["the reactants' complex", "an adduct"], "is_a_saddle": true, "energy_kJ_per_mol": 32.3, "changing_bonds_ang": ["Si–O 2.34"]}, {"between": ["an adduct", "an adduct"], "is_a_saddle": true, "energy_kJ_per_mol": 44.9, "changing_bonds_ang": ["O–H 1.53", "O–H 1.03", "O–H 1.16", "O–H 1.26"]}]}, "starts_in_the_search": 10823, "series": ["Si(OH)₂ in a ring of NH and SiH₂, in which what changes is the ring's size", "Si(OH)₂–NH in the ring Si(OH)₂NH(SiH₂NH)₂ with each etchant"], "structures_ang": {"the separate cluster": ["O 2.888 0.166 -0.061", "Si 1.326 0.661 0.145", "O 1.618 2.244 0.519", "N 0.466 -0.119 1.399", "Si -0.906 -1.169 1.276", "N -1.825 -0.669 -0.099", "Si -1.240 0.029 -1.561", "N 0.431 0.388 -1.290", "H 3.028 -0.765 -0.286", "H 0.852 2.788 0.754", "H 0.819 0.038 2.346", "H -0.475 -2.589 1.155", "H -1.737 -1.056 2.500", "H -2.838 -0.775 -0.021", "H -1.320 -0.876 -2.740", "H -2.066 1.223 -1.889", "H 0.979 0.482 -2.148"], "the reactants' complex": ["O -0.758 -2.103 -0.434", "Si 0.008 -1.170 0.647", "O 1.629 -1.240 0.586", "N -0.598 -1.484 2.200", "Si -0.419 -0.532 3.642", "N -0.477 1.095 3.046", "Si -1.217 1.545 1.574", "N -0.398 0.578 0.252", "O 2.453 -0.532 -1.898", "O 0.007 -1.301 -2.898", "O 1.942 1.875 -0.633", "O -1.710 0.754 -2.318", "H -0.510 -1.986 -1.388", "H 2.066 -1.031 -0.281", "H -1.119 -2.358 2.298", "H 0.865 -0.710 4.360", "H -1.531 -0.908 4.546", "H 0.037 1.818 3.553", "H -2.634 1.153 1.460", "H -0.987 2.968 1.274", "H 0.485 1.083 -0.027", "H 3.241 -0.881 -2.340", "H -0.980 0.616 -0.617", "H 1.675 -0.824 -2.431", "H -0.150 -1.786 -3.722", "H -0.615 -0.535 -2.899", "H 1.735 2.601 -1.240", "H 2.244 1.134 -1.207", "H -2.652 0.528 -2.384", "H -1.632 1.632 -2.723"], "saddle 1": ["O -0.899 -0.966 2.337", "Si -0.678 -0.056 0.996", "O -1.282 -0.515 -0.437", "N 0.680 0.983 0.986", "Si 0.935 2.353 -0.040", "N -0.593 3.169 0.035", "Si -1.685 2.936 1.323", "N -2.083 1.141 1.386", "O 0.123 -1.714 -2.388", "O 2.631 -1.031 -1.504", "O 1.019 -1.803 0.679", "O -0.091 -3.932 -0.729", "H -0.264 -1.687 2.465", "H -0.733 -0.965 -1.132", "H 1.492 0.655 1.511", "H 1.222 2.045 -1.462", "H 2.076 3.114 0.521", "H -0.897 3.740 -0.756", "H -2.952 3.648 1.085", "H -1.124 3.191 2.662", "H -2.858 0.935 0.740", "H -0.100 -1.472 -3.299", "H -2.456 0.913 2.320", "H 1.063 -1.448 -2.247", "H 2.927 -0.116 -1.639", "H 3.391 -1.583 -1.747", "H 0.628 -2.622 0.294", "H 1.664 -1.502 0.004", "H -0.145 -3.294 -1.474", "H -1.012 -4.118 -0.491"], "intermediate 1": ["O 0.131 1.541 0.248", "Si 0.227 0.219 -0.737", "O -0.081 0.392 -2.362", "N 0.637 -1.338 -0.107", "Si 1.980 -2.024 0.734", "N 3.377 -1.535 -0.165", "Si 3.247 -0.582 -1.576", "N 2.083 0.732 -1.134", "O -2.230 -0.738 2.076", "O -1.631 -0.222 -0.480", "O -3.229 1.826 -0.821", "O -2.181 2.029 1.709", "H -0.694 1.724 0.752", "H -0.951 0.109 -2.678", "H -0.152 -1.986 -0.131", "H 2.135 -1.561 2.138", "H 1.765 -3.491 0.761", "H 4.301 -1.638 0.256", "H 2.641 -1.244 -2.747", "H 4.551 0.021 -1.914", "H 2.016 1.439 -1.878", "H -3.020 -1.266 2.276", "H 2.451 1.243 -0.322", "H -1.510 -1.146 2.583", "H -2.289 0.510 -0.708", "H -1.867 -0.507 0.448", "H -3.064 2.108 0.107", "H -4.177 1.628 -0.870", "H -2.165 2.633 2.466", "H -2.301 1.126 2.075"], "saddle 2": ["O -1.322 1.345 -0.482", "Si -1.293 -0.111 0.375", "O -2.512 -0.432 1.478", "N 0.137 -1.098 0.355", "Si 1.769 -1.086 0.910", "N 1.762 -0.357 2.478", "Si 0.350 0.255 3.219", "N -0.542 1.046 1.875", "O -0.793 -0.945 -3.218", "O 1.375 0.097 -2.983", "O 1.126 2.139 -1.407", "O -2.069 -0.948 -0.973", "H -1.803 1.291 -1.323", "H -3.250 -0.951 1.127", "H 0.003 -1.881 -0.288", "H 2.704 -0.326 0.037", "H 2.240 -2.496 0.921", "H 2.660 -0.126 2.907", "H 0.706 1.249 4.253", "H -0.579 -0.753 3.767", "H 0.056 1.767 1.455", "H 0.305 -0.406 -3.081", "H -1.365 1.555 2.219", "H -1.321 -0.447 -3.865", "H 1.328 0.892 -2.346", "H 1.993 -0.544 -2.593", "H 0.249 1.943 -0.994", "H 1.763 2.131 -0.676", "H -2.358 -1.857 -0.806", "H -1.318 -0.946 -2.341"], "intermediate 2": ["O -1.643 -0.648 0.528", "Si -0.820 -1.067 -0.893", "O -1.148 -2.590 -1.490", "N 0.541 -0.122 -1.371", "Si 2.187 0.057 -0.913", "N 2.281 -0.133 0.826", "Si 1.459 -1.412 1.649", "N 0.505 -2.213 0.372", "O 0.933 2.302 1.648", "O -1.866 2.505 -1.418", "O -1.513 1.908 1.035", "O -1.895 -0.169 -1.907", "H -1.567 -1.191 1.325", "H -1.752 -2.594 -2.248", "H 0.274 0.554 -2.088", "H 3.074 -0.943 -1.564", "H 2.651 1.411 -1.289", "H 3.203 0.086 1.216", "H 0.477 -0.940 2.647", "H 2.412 -2.353 2.277", "H -0.111 -2.930 0.774", "H 1.105 -2.744 -0.272", "H 1.068 2.444 2.598", "H 1.428 1.473 1.429", "H -1.932 1.558 -1.717", "H -1.604 0.904 0.933", "H -1.667 2.273 0.080", "H -0.530 2.088 1.300", "H -2.826 -0.425 -1.842", "H -2.723 2.909 -1.624"], "saddle 3": ["O -1.527 -1.153 -0.021", "Si -0.350 -1.051 -1.221", "O -0.026 -2.483 -1.993", "N 0.781 0.239 -1.143", "Si 2.188 0.642 -0.240", "N 1.909 0.236 1.440", "Si 1.332 -1.334 1.893", "N 0.991 -2.124 0.348", "O -0.250 2.023 2.155", "O -2.301 2.157 -1.574", "O -2.261 1.226 0.806", "O -1.351 -0.284 -2.374", "H -1.451 -1.802 0.693", "H -0.369 -2.533 -2.898", "H 0.521 0.980 -1.796", "H 3.391 -0.082 -0.730", "H 2.428 2.098 -0.358", "H 2.606 0.626 2.082", "H 0.044 -1.297 2.620", "H 2.342 -2.053 2.702", "H 0.490 -3.010 0.468", "H 1.838 -2.380 -0.171", "H 0.516 1.439 1.923", "H 0.036 2.924 1.933", "H -1.933 1.335 -1.990", "H -1.451 1.586 1.340", "H -2.040 0.268 0.567", "H -2.294 1.714 -0.104", "H -2.160 -0.762 -2.608", "H -1.647 2.853 -1.748"], "the products' complex": ["O -3.561 -1.267 0.029", "Si -1.977 -0.846 -0.107", "O -1.669 0.668 0.466", "N -1.695 -0.870 -1.793", "Si -0.253 -0.629 -2.706", "N 1.115 -1.103 -1.748", "Si 2.519 -0.228 -1.355", "N 2.188 0.811 0.120", "O 0.960 -0.757 2.139", "O -0.916 1.020 3.067", "O 0.068 2.558 -0.495", "O -1.084 -1.915 0.754", "H -3.916 -1.444 0.913", "H -1.470 0.788 1.428", "H 0.396 -0.127 2.646", "H 0.022 0.784 -3.068", "H -0.396 -1.423 -3.951", "H 1.053 -2.036 -1.333", "H 3.623 -1.113 -0.946", "H 2.885 0.751 -2.392", "H 1.825 0.242 0.921", "H 3.022 1.315 0.452", "H 1.451 1.533 -0.090", "H -2.509 -1.135 -2.350", "H -0.665 1.931 3.290", "H -1.529 0.744 3.768", "H -0.640 1.920 -0.243", "H -0.019 2.668 -1.454", "H 1.469 -1.257 2.794", "H -0.293 -1.580 1.244"], "saddle 4": ["O 0.225 -2.008 -2.622", "Si -0.322 -1.348 -1.143", "O -1.948 -1.255 -1.498", "N 0.563 0.224 -1.259", "Si -0.364 1.722 -1.488", "N -1.281 1.919 -0.033", "Si -2.054 0.684 0.894", "N -0.970 -0.729 0.733", "O 2.228 -1.866 1.716", "O 1.011 2.488 1.954", "O 2.219 0.533 0.631", "O 0.403 -2.564 -0.248", "H -0.028 -1.544 -3.432", "H -2.188 -1.552 -2.388", "H 1.218 0.139 -2.048", "H 0.585 2.845 -1.637", "H -1.194 1.602 -2.708", "H -1.695 2.851 0.077", "H -2.114 1.104 2.311", "H -3.393 0.274 0.434", "H -0.141 -0.613 1.328", "H -1.439 -1.563 1.107", "H 1.833 -1.939 2.599", "H 1.559 -2.244 1.098", "H 0.718 2.310 2.862", "H 1.431 0.386 -0.237", "H 2.260 -0.337 1.140", "H 0.194 2.475 1.416", "H 0.847 -3.226 -0.802", "H 1.837 1.230 1.243"], "intermediate 3": ["O 0.417 0.272 1.809", "Si -0.841 0.211 0.726", "O -2.243 -0.680 0.739", "N -0.419 0.765 -1.002", "Si -1.481 0.110 -2.330", "N -1.191 -1.576 -2.323", "Si -0.825 -2.632 -1.015", "N -0.017 -1.605 0.219", "O 0.308 2.736 2.994", "O 2.237 0.145 -1.645", "O -1.600 1.671 1.141", "O 3.051 -0.013 0.963", "H 0.454 1.099 2.348", "H -3.029 -0.170 0.988", "H 1.071 3.320 2.855", "H -2.842 0.548 -1.972", "H -1.037 0.705 -3.603", "H -1.131 -2.004 -3.250", "H 0.124 -3.661 -1.491", "H -1.975 -3.269 -0.350", "H 0.005 -2.108 1.115", "H 2.697 0.870 -2.092", "H 0.075 2.837 3.930", "H -0.486 1.792 -1.002", "H 2.644 0.090 -0.744", "H 0.974 -1.468 -0.017", "H 0.586 0.552 -1.250", "H -1.077 2.302 1.667", "H 2.151 0.037 1.359", "H 3.400 -0.876 1.231"], "saddle 5": ["O -3.340 -0.212 -1.261", "Si -2.025 0.347 -0.393", "O -2.660 0.126 1.110", "N -0.829 -0.985 -0.827", "Si -0.598 -2.332 0.394", "N 0.251 -1.641 1.701", "Si 0.147 -0.059 2.389", "N -0.250 1.017 1.050", "O 3.485 -0.354 0.448", "O 0.755 2.669 -1.575", "O -1.727 1.753 -1.143", "O 1.679 0.083 -1.545", "H -3.368 0.007 -2.203", "H -3.574 -0.199 1.108", "H 0.116 -0.591 -1.079", "H -1.971 -2.798 0.665", "H 0.211 -3.375 -0.261", "H 0.993 -2.231 2.085", "H -0.903 0.113 3.412", "H 1.471 0.240 2.983", "H -0.636 1.908 1.374", "H -0.816 2.145 -1.224", "H 4.405 -0.253 0.155", "H 0.791 3.092 -2.446", "H 1.199 1.794 -1.685", "H 0.571 1.253 0.487", "H -1.171 -1.411 -1.702", "H 3.394 0.276 1.180", "H 2.362 -0.068 -0.843", "H 2.039 -0.314 -2.353"], "saddle 6": ["O -3.152 -0.403 -0.359", "Si -1.544 -0.542 -0.094", "O -0.680 -0.851 -1.440", "N -0.763 0.093 1.281", "Si -0.084 1.621 1.721", "N 0.858 2.230 0.386", "Si 0.176 2.409 -1.201", "N -1.456 1.776 -1.038", "O -1.705 -2.190 0.587", "O 2.942 0.199 0.205", "O 1.741 -1.933 -0.899", "O 0.389 -3.459 0.835", "H -3.516 0.410 -0.735", "H 0.217 -1.259 -1.326", "H -0.749 -0.572 2.058", "H 0.800 1.417 2.889", "H -1.145 2.594 2.089", "H 1.516 2.970 0.649", "H 0.217 3.836 -1.603", "H 0.858 1.595 -2.226", "H -1.881 1.558 -1.944", "H -0.799 -2.778 0.730", "H -2.102 2.410 -0.558", "H -2.395 -2.764 0.211", "H 2.259 0.911 0.226", "H 3.683 0.574 -0.294", "H 2.259 -1.167 -0.525", "H 2.285 -2.318 -1.602", "H 1.025 -2.971 0.242", "H 0.749 -3.396 1.734"]}, "run_times": ["search by a learned potential (OrbMol-v2) plus a model of solvation (30 atoms): 1,436 s on 32 vCPUs (Intel Xeon).", "convergence of saddles, with the descents to their ends, by B3LYP-D4 in C-PCM water, in PySCF, 8 runs (30 atoms): 414 to 975 s each on 16 vCPUs (AMD EPYC, Intel Xeon).", "relaxation of the lowest candidates by B3LYP-D4 in C-PCM water, in PySCF, 6 runs (30 atoms): 45 to 638 s each on 16 vCPUs (AMD EPYC).", "vibrations by B3LYP-D4 in C-PCM water, in PySCF, 11 runs (30 atoms): 527 to 880 s each on 32 vCPUs (AMD EPYC, Intel Xeon).", "def2-TZVPD single points in PySCF, in four functionals in SMD water, and in ωB97M-V also in C-PCM and a vacuum, 13 runs (30 atoms): 468 to 784 s each on 8 vCPUs (AMD EPYC, Intel Xeon).", "search by a learned potential (OrbMol-v2) plus a model of solvation, 3 runs (13 to 20 atoms): 175 to 310 s each on 16 vCPUs (AMD EPYC, Intel Xeon).", "relaxation of the lowest candidates by B3LYP-D4 in C-PCM water, in PySCF, 2 runs (17 to 20 atoms): 213 to 228 s each on 8 vCPUs (AMD EPYC).", "vibrations by B3LYP-D4 in C-PCM water, in PySCF, 2 runs (17 to 20 atoms): 211 to 323 s each on 16 vCPUs (AMD EPYC).", "relaxation of the lowest candidates by B3LYP-D4 in C-PCM water, in PySCF, 2 runs (3 to 13 atoms): 17 to 107 s each on 4 vCPUs (AMD EPYC).", "vibrations by B3LYP-D4 in C-PCM water, in PySCF, 2 runs (3 to 13 atoms): 7 to 149 s each on 4 vCPUs (AMD EPYC, Intel Xeon).", "search by a learned potential (OrbMol-v2) plus a model of solvation (3 atoms): 10 s on 4 vCPUs (AMD EPYC).", "def2-TZVPD single points in PySCF, in four functionals in SMD water, and in ωB97M-V also in C-PCM and a vacuum, 4 runs (3 to 20 atoms): 18 to 407 s each on 4 vCPUs (AMD EPYC)."]}